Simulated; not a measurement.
{"formula": "Ca2YSbO6", "space_group": "R-3", "property": "dielectric response", "method": {"name": "r²SCAN perturbation theory, at 0 K", "program": "dft", "known_error": "In our tests against measurements, in r²SCAN, electronic permittivities of main-group and closed-shell compounds were typically 4% too high (65 crystals), and static ones under 20 were 4% off (85, mostly measured at room temperature)."}, "notes": ["The indices and the reflectance, at normal incidence, hold well below the gap and above the vibrations, and the polarisability is by Clausius and Mossotti's relation. A single permittivity is a mean over directions, and the single index and the reflectance follow from the mean electronic permittivity. The principal indices are listed lowest first, and the birefringence is their spread.", "Tensors have x along a and y in the plane of a and b, and a Born tensor is that of the atom at its site's listed position, with a row for each direction of the field.", "The listed frequencies are harmonic, at Γ and transverse, with each degenerate set given once. Stability away from Γ wasn't calculated.", "The values leave out spin–orbit coupling.", "The remaining notes are on the crystal's structure and ground state.", "The gap in r²SCAN is typically 20 to 30% too narrow, by our tests."], "structure": {"cell": {"a": 5.765, "c": 13.951}, "sites": [["Ca", "6c", 0, 0, 0.2703], ["Y", "3a", 0, 0, 0], ["Sb", "3b", 0, 0, 0.5], ["O", "18f", 0.0331, 0.416, 0.2506]], "relaxed_in": "r²SCAN", "starting_structure": "a calculated one, made by putting other elements into a structure from the Materials Project or the Crystallography Open Database and relaxing it with the learned potential PET-OMat"}, "values": {"static_permittivity": 17.4, "electronic_permittivity": 3.65, "ionic_permittivity": 13.7, "refractive_index": 1.91, "principal_refractive_indices": [1.89, 1.921, 1.921], "birefringence": 0.031, "reflectance_below_the_gap": 0.098, "electronic_polarisability_Å3_per_formula_unit": 15.0, "static_permittivity_tensor": [[13.9, 0, 0], [0, 13.9, 0], [0, 0, 24.4]], "electronic_permittivity_tensor": [[3.69, 0, 0], [0, 3.69, 0], [0, 0, 3.57]], "born_charges_e": [{"site": "Ca", "mean": 2.4, "tensor": [[2.47, 0.05, 0], [-0.05, 2.47, 0], [0, 0, 2.25]]}, {"site": "Y", "mean": 3.99, "tensor": [[4.25, -0.4, 0], [0.4, 4.25, 0], [0, 0, 3.48]]}, {"site": "Sb", "mean": 4.8, "tensor": [[4.63, 0.26, 0], [-0.26, 4.63, 0], [0, 0, 5.13]]}, {"site": "O", "mean": -2.26, "tensor": [[-2.4, -0.35, 0.5], [-0.36, -2.21, 0.38], [0.57, 0.38, -2.18]]}], "infrared_active_frequencies_cm-1": [132, 182, 211, 234, 274, 333, 366, 381, 607, 616], "permittivity_that_each_adds": [5.04, 2.79, 1.06, 1.09, 0.21, 0.36, 0.15, 2.2, 0.32, 0.53], "other_optical_frequencies_cm-1": [142, 142, 265, 326, 393, 437, 564, 737], "highest_polar_longitudinal_frequency_cm-1": 730}, "ground_state": {"method": "r²SCAN", "program": "dft", "energy_above_hull_meV_per_atom": 26, "magnetic_order": "none"}, "notes_on_the_results": {"notes": ["Of the 13.7 that the ions add to the mean permittivity, 5.04 comes from the vibration at 132 cm⁻¹ (kinetic energy 71% Ca and 25% O), 2.79 from that at 182 cm⁻¹ (57% O and 33% Ca) and 2.20 from that at 381 cm⁻¹ (69% O and 21% Sb). The polar vibrations' mean frequency, weighted by what each adds and taken over inverse squares, is 176 cm⁻¹.", "The lowest optical vibration's kinetic energy is 71% Ca and 25% O, and the highest one's 100% O.", "The structure's symmetry forbids piezoelectricity.", "The remaining notes are on the crystal's structure and ground state.", "The crystal lies 26 meV per atom above another structure of this formula, one from our own calculations in space group P2_1/c."]}, "run_times": {"this_property": ["r²SCAN DFPT Γ-point phonons, permittivity and Born charges with their ground state (10 atoms, 4×4×4 k-mesh, further k-points of its own for the field's response): 16 s on 16 vCPUs (Intel Xeon)."]}}